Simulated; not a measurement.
{"formula": "C9H9BrCuN5", "space_group": "P-1", "property": "spin–orbit splittings at the band edges", "method": {"name": "r²SCAN with spin–orbit coupling", "program": "dft", "known_error": "In our tests on 11 semiconductors with no atom heavier than tellurium, r²SCAN's split-off energies were typically 5% under the measured ones (in Carrier and Wei, arXiv:cond-mat/0403409), while its gaps are usually too narrow, and its spin splittings have had only one test against measurement (Sakano et al., arXiv:1205.3005)."}, "notes": ["The bands, and so the gap, were made self-consistent with spin–orbit coupling, with no atom moved.", "The crystal has an inversion, which with time reversal keeps every level twofold, so no band's spins are split.", "Coordinates of k are in the reciprocal axes of the conventional cell.", "The remaining notes are on the crystal's structure and ground state.", "r²SCAN binds monovalent Cu in halides too weakly against divalent Cu and the metal, by 0.3 to 0.5 eV for each Cu atom in our tests against measurement. So it makes the real CuCl, CuBr and CuI unstable, and halides with less Cu too stable.", "r²SCAN+rVV10 puts Cu's and Ag's filled d levels too high, so such a compound's gap is typically 0.6 to 1.1 eV too narrow, and can close."], "structure": {"cell": {"a": 7.378, "b": 7.63, "c": 9.673, "alpha": 82.15, "beta": 76.39, "gamma": 85.82}, "sites": [["Cu", "2i", 0.1655, 0.3309, 0.3854], ["C", "2i", 0.079, 0.1447, 0.6661], ["C", "2i", 0.171, 0.8127, 0.928], ["C", "2i", 0.1919, 0.1122, 0.5205], ["C", "2i", 0.1982, 0.5874, 0.1309], ["C", "2i", 0.2798, 0.7183, 0.0241], ["C", "2i", 0.3648, 0.1825, 0.4604], ["C", "2i", 0.4447, 0.327, 0.8834], ["C", "2i", 0.4634, 0.7601, 0.016], ["C", "2i", 0.4626, 0.548, 0.2218], ["N", "2i", 0.0123, 0.2109, 0.0601], ["N", "2i", 0.0644, 0.0949, 0.1576], ["N", "2i", 0.0856, 0.9939, 0.7758], ["N", "2i", 0.2357, 0.942, 0.8246], ["N", "2i", 0.287, 0.5049, 0.2287], ["H", "2i", 0.0687, 0.8313, 0.333], ["H", "2i", 0.0576, 0.5475, 0.1395], ["H", "2i", 0.1288, 0.2587, 0.701], ["H", "2i", 0.1529, 0, 0.4776], ["H", "2i", 0.3014, 0.2995, 0.8881], ["H", "2i", 0.4264, 0.2665, 0.5176], ["H", "2i", 0.4595, 0.1267, 0.3717], ["H", "2i", 0.4696, 0.5217, 0.6976], ["H", "2i", 0.4676, 0.1413, 0.0677], ["Br", "2i", 0.1611, 0.6174, 0.5912]], "relaxed_in": "r²SCAN+rVV10", "starting_structure": "a measured one from the Crystallography Open Database"}, "values": {"r²SCAN_gap_without_the_coupling_eV": 2.5, "r²SCAN_gap_with_the_coupling_eV": 2.47, "valence_top_at": "zone-boundary point k = (0.5, 0, 0)", "conduction_bottom_at": "Γ", "valence_spin_splitting_meV": 0, "valence_spin_splitting_coefficient_α_eV_Å": 0, "conduction_spin_splitting_meV": 0, "conduction_spin_splitting_coefficient_α_eV_Å": 0}, "ground_state": {"method": "r²SCAN+rVV10", "program": "dft", "energy_above_hull_meV_per_atom": 279, "magnetic_order": "none"}, "notes_on_the_results": {"notes": ["Without the coupling, neither edge is a threefold level that lies clear of the other bands, so no split-off energy is given."]}, "run_times": {"this_property": ["r²SCAN single point, 2 runs (50 atoms): 12 s (18 k-points) and 21 s (75 k-points) on 16 vCPUs.", "r²SCAN single point with band energies, 2 runs (50 atoms, 18 k-points): 16 s (bands at 45 k-points) and 30 s (bands at 107 k-points) on 16 vCPUs (AMD EPYC).", "r²SCAN+SOC single point with band energies (50 atoms, 18 k-points, with a search for the band edges over many further k-points): 30 s on 16 vCPUs (AMD EPYC).", "Together these used 29 vCPU-minutes."]}}